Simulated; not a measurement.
{"formula": "SrCa2Ga2", "space_group": "P4/mbm", "property": "plasma frequency and Fermi velocity", "method": {"name": "r²SCAN", "program": "The DFT code and BoltzTraP2 26.3.1", "known_error": "In our tests on 28 metals, its plasma frequencies missed the measured ones by 13% in the median and were mostly too high, most of all in the magnets Fe and FeSn, at 1.7 and 2.6 times the measured."}, "notes": ["BoltzTraP2 interpolated the bands from 90 irreducible k-points. The sums over the Fermi surface are at 300 K, without spin–orbit coupling. The plasma frequency is Drude's, unscreened. All electrons are taken to have one mean free path λ, which isn't calculated. Correlations that make electrons heavier are left out."], "values": {"plasma_frequency_eV": 3.18, "rms_fermi_velocity_1e5_m_per_s": 4.37, "resistivity_times_mean_free_path_1e-16_ohm_m2": 23.9, "lowest_plasma_frequency_eV": 2.36, "highest_plasma_frequency_eV": 4.37, "resistivity_times_mean_free_path_along_best_axis_1e-16_ohm_m2": 13.0, "resistivity_times_mean_free_path_along_worst_axis_1e-16_ohm_m2": 40.9}, "structure": {"cell": {"a": 8.348, "c": 4.306}, "sites": [["Sr", "2a", 0, 0, 0], ["Ca", "4h", 0.1728, 0.6728, 0.5], ["Ga", "4g", 0.3893, 0.8893, 0]], "relaxed_in": "r²SCAN", "starting_structure": "a calculated one from the Alexandria database"}, "ground_state": {"method": "r²SCAN", "program": "dft", "energy_above_hull_meV_per_atom": 82, "magnetic_order": "none"}, "notes_on_the_results": {"notes": ["The plasma frequency is 2.36 eV in the ab plane and 4.37 along c, with a root mean square of 3.18. On their own k-mesh, these sums have 0.60 states per eV and atom at the Fermi level.", "The resistivity times λ is 40.9 × 10⁻¹⁶ Ω m² in the ab plane and 13.0 along c, with a harmonic mean of 23.9."]}, "run_times": {"this_property": ["r²SCAN single point with band energies (10 atoms, 160 k-points, bands at 40 k-points): 16 s on 4 vCPUs (Intel Xeon).", "r²SCAN single point with band energies, 2 runs (10 atoms, 160 k-points): 9 s (bands at 90 k-points) and 32 s (bands at 320 k-points) on 16 vCPUs.", "BoltzTraP2, band interpolation and Boltzmann transport, 2 runs (10 atoms, 8 bands): 5 s (40 irreducible k-points) and 5 s (90 irreducible k-points) on 4 vCPUs (AMD EPYC).", "Together these used 13 vCPU-minutes."]}}